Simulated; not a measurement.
{"formula": "CaAl2TiO6", "space_group": "C2/c", "property": "effective masses", "method": {"name": "r²SCAN without spin–orbit coupling or phonons, as the bare bands' conductivity masses, averaged over each edge's carriers at 300 K", "program": "The DFT code and BoltzTraP2 26.3.1"}, "notes": ["A carrier's mass is the harmonic mean over directions.", "The distance to the next band is the least at one k-point, among the states within 0.1 eV of the edge.", "A density-of-states mass gives the effective density of states at 300 K, and can lie under the conductivity mass where a band isn't parabolic.", "Values are capped at 50 mₑ. A heavier mass is only rough, and the interpolation's noise can make it far too light.", "Coordinates of k are in the reciprocal axes of the conventional cell.", "The remaining notes are on the crystal's structure and ground state.", "In a wide-gap oxide of Ti, V, Nb, Ta, Mo or W, the gap in r²SCAN is typically 0 to 15% below the measured edge of absorption, by our tests."], "caution": "Some of these results are doubtful; see the notes after them.", "structure": {"cell": {"a": 8.692, "b": 10.685, "c": 5.974, "beta": 115.89}, "sites": [["Ca", "4e", 0, 0.1068, 0.25], ["Al", "8f", 0.1294, 0.4266, 0.1718], ["Ti", "4e", 0, 0.8047, 0.25], ["O", "8f", 0.099, 0.267, 0.0576], ["O", "8f", 0.1193, 0.45, 0.4632], ["O", "8f", 0.1326, 0.0817, 0.6887]], "relaxed_in": "r²SCAN", "starting_structure": "a calculated one from the Alexandria database"}, "values": {"electron_mass_mₑ": 25, "electron_masses_by_direction_mₑ": {"at 16° from the normal to the bc plane": 11, "at 16° from c": "over 50", "along b": "over 50"}, "electron_density_of_states_mass_mₑ": 14, "effective_density_of_conduction_states_at_300_K_per_cm3": 1.3e+21, "conduction_bottom_at": "zone-boundary point k = (0, 1, 0)", "distance_to_the_next_conduction_band_eV": 0.0, "hole_mass_mₑ": 10, "hole_masses_by_direction_mₑ": {"at 8° from c": 6.0, "at 8° from the normal to the bc plane": 11, "along b": 27}, "hole_density_of_states_mass_mₑ": 12, "effective_density_of_valence_states_at_300_K_per_cm3": 1e+21, "valence_top_at": "near k = (0.59, 0, −0.32)", "distance_to_the_next_valence_band_eV": 0.0}, "ground_state": {"method": "r²SCAN", "program": "dft", "energy_above_hull_meV_per_atom": 93, "magnetic_order": "none"}, "notes_on_the_results": {"notes": ["Electrons, whose edge lies at the zone-boundary point k = (0, 1, 0): 11.1 mₑ at 16° from the normal to the bc plane, 66 at 16° from c and 75 along b, with a harmonic mean of 25.3. Their density-of-states mass, with all bands and valleys, is 13.6 mₑ. At the edge's own wavevector, the next band lies 0.11 eV higher. Among the states within 0.1 eV of the edge, that vertical distance falls to zero."], "on_the_method": {"known_error": "We have no test on bands as narrow as its electrons' and holes', whose masses depend strongly on the functional, and whose real carriers often hop as small polarons."}}, "run_times": {"this_property": ["r²SCAN single point with band energies, 5 runs (20 atoms, 36 k-points): from 13 s (bands at 77 k-points) to 20 s (bands at 299 k-points) on 16 vCPUs (AMD EPYC), summing to 86 s.", "r²SCAN single point with band energies (20 atoms, 36 k-points, bands at 1 k-point): 12 s on 4 vCPUs (AMD EPYC).", "BoltzTraP2, band interpolation and Boltzmann transport (20 atoms, 10 bands, 408 irreducible k-points): 11 s on 4 vCPUs (AMD EPYC).", "Together these used 24 vCPU-minutes."]}}